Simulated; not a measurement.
{"film": "amorphous In–Mg oxide (In:Mg = 5:1)", "defect": "one added H", "series": "Added H atoms in amorphous In–Mg oxide (In:Mg = 5:1), from site to site", "method": "Plane-wave PAW DFT in our DFT code, at the one k-point (¼, ¼, ¼) and at the film's own fixed lattice. r²SCAN found the structures, with the middle of a smooth cutoff at 330 eV in the searches and then at 540 eV. HSE06, DD-PBE0 and HISS are single points at those structures, at 510 eV. DD-PBE0 has 1/ε∞ = 0.254 of exact exchange, by the film's calculated ε∞, and HISS is a double range-separated hybrid. An even number of electrons was relaxed without spin, and then tested for a lower magnetic state in r²SCAN, but in the hybrids only at saddles with a narrow gap. \"HSE06, relaxed\" is no single point, but has each structure converged again in HSE06. At each charge DFT relaxed starting structures about the site, and for a full shell that stayed there a learned potential proposed more. The lowest form at the site was taken, which needn't be the lowest in the cell. Where hops were searched, it then settled, step by step, into any lower minimum that it reaches with its electrons kept, either over less than 0.2 eV or, if that minimum is no hop away, by a way no higher than its lowest hop. Values are for the settled form unless they say otherwise. H was searched throughout one sphere, of radius 3.5 Å about an O, so its forms lie at different places. At +1 it's a hydroxyl. At −1 it was searched as H⁻ on metal, and separately as a hydroxyl beside two electrons that metals trap within 4.2 Å of the H, and a level takes the lower of those in each method unless it says otherwise. That second search mostly began by drawing two metals together as the O between them made way, or by making room for a lone pair on any Sn, Sb or Ge. It had no learned potential, hops or settling, so how fast its form arises is unknown, and charge 0 wasn't started from it. A formation energy has the Fermi level at the conduction edge, counts O from ½O₂ and H from ½H₂ at rest, and has Kumagai and Oba's correction for a charge's images. A level (q/q′) is the Fermi level at which those charges tie. Levels are counted from the same method's conduction edge in the perfect cell, with its atoms at rest, so a negative one is in the gap and a positive one in the band. That edge is at Γ, from a 2×2×2 mesh. Electrons that spread over more than a quarter of the atoms are the band's, and give no value. Atoms' shares and charges, lengths and harmonic wavenumbers are r²SCAN's. A free energy adds the ideal gas and three modes for each atom that comes or goes, and no other change in the film's vibrations or edges. To see whether the glass itself had relaxed, each full shell's form was undone, with any missing O put back in the best of up to 25 holes. A form one hop away wasn't, and may include such a gain. It's the end of one of the lowest few hops, and others may end lower. A metal counts as bonded to O and to H within 2.65 and 2.45 Å for In and 2.65 and 2.45 Å for Mg. A bond to O is broken or made if it passes that by 0.15 Å on both sides. Coordinates are in Å from the O, the vacant site, the H or the middle of two H.", "film's_making": "The film is modelled by 6 cubic and periodic cells of 145 atoms, with no surface and no hydrogen of their own. They're fully oxidised (In at +3, Mg at +2), so no cation dopes them, and they have no carriers. A learned potential cooled each from a melt, at 30 K/ps from 1,900 to 700 K, at no pressure. Its cations began mixed at random, and cells so small can't show whether they would separate. 2 more of this film's cells were dropped for beginning to crystallise. r²SCAN relaxed the cells to zero pressure, though a cube keeps a shear stress, mostly of 1 to 2 GPa, and aged them: it put a vacancy (neutral, and +2) or a proton at each O, or a hydride beside each metal atom, relaxed, undid that and relaxed again, and kept forms that were over 0.04 eV lower with no O–O or metal–metal bond. A wider search can still find lower ones. A sputtered or ALD film isn't made so, and its structure may differ.", "known_errors": "A random sample of defects was repeated, across some tens of amorphous oxides of In or Sn with various other cations. At the same structures, 34 r²SCAN levels differed in VASP by 0.03 eV, and 70 formation energies by 0.05 (root mean squares; 2 and 4% of the gap). From each method's conduction edge, 136 levels lay on average 0.53 eV higher in r²SCAN than in the RPA with G₀W₀'s edge, and 0.38 higher in HSE06 (20 and 14% of G₀W₀'s gap). DD-PBE0's and HISS's differed from the RPA's by 2 and 4% of it (root mean squares), though their gaps are 19 and 23% wider. None of those was a one-electron level, or that of a hydroxyl's own search. At 16 sites in ten oxides with other cations than In, Ga and Zn, about 50% more starts were added to r²SCAN's search for a hydroxyl at −1. Fourteen kept their energy within 0.05 eV. One came out 0.09 eV higher, and one 0.74 lower, which lowers its level by about a third of r²SCAN's gap. The following tests are of the same methods in amorphous In–Ga–Zn oxides. At 34 sites r²SCAN's search was repeated with twice the effort and another seed. Of their 60 forms, 49 kept their energy within 0.05 eV. Seven came out lower, by up to 0.4 eV (about 30% of r²SCAN's gap), and four higher, by up to 0.75. Forms in five compositions were relaxed again in cells eight times as large, in r²SCAN at the lower cutoff and with no new search. Some bare vacancies then gave their electrons to the band, and fell by 0.4 to 1.5 eV (30% of r²SCAN's gap or more), so the small cell can hold forms that a film wouldn't. They were all three neutral ones whose filled level lay within 0.3 eV of the conduction edge, three of 13 from there to 0.7, and seven of nine at +1 within 0.6, but none of 13 deeper forms. With electrons kept at the defect, 39 levels moved by 0.05 eV (root mean square; 4% of that gap), and 81 formation energies by 0.06, but 20 others, in which more than five atoms move over 0.5 Å, by 0.18 (15%). Those tests were made before the hydroxyl was searched at −1. With about twice the starts its energy stayed within 0.05 eV at 17 of 24 sites, fell at six, by up to 0.3 eV (about 25% of r²SCAN's gap), and rose at one, by 0.4. A site then also starts from the whole cell's other minima, which lowered about one in eight, by a median of 0.3 eV and up to 1.2. Others may be missed by as much. In cells eight times as large, 20 forms with two electrons trapped beside one H were relaxed again too. Five of the nine whose filled level lay over r²SCAN's conduction edge or within 0.3 eV of it gave them to the band, but none of 11 deeper ones. With their electrons kept, their levels moved by 0.05 eV (root mean square; 3% of r²SCAN's gap). With the hydroxyl, 13 r²SCAN levels differed in VASP by 0.02 eV (2% of the gap), and 11 lay on average 0.57 eV over the RPA's, HSE06's 0.36 over, DD-PBE0's 0.04 under and HISS's 0.06 over (19, 12, 1 and 2% of G₀W₀'s gap). The correction for images puts its whole charge at the H, which by a model of two point charges lowers its level by about 0.02 eV.", "lab_check": "Nothing that this method gives for defects in this film has been checked against measurements. Against six measured amorphous oxides with Sn or Mg, HSE06's gaps were on average 31% too narrow, and HISS's and DD-PBE0's 12 and 15% off (root mean squares). What follows is of the same method in oxides of In, Ga and Zn alone. We found no measured thermodynamic level or formation energy of this defect in an amorphous film, so those and their trends with composition are unchecked. r²SCAN and HSE06 make H a shallow donor in crystalline ZnO, In₂O₃ and β-Ga₂O₃, as H or muonium is observed to be, while DD-PBE0 and HISS put its (+1/−1) level 0.3 eV under β-Ga₂O₃'s conduction edge. In dense amorphous InGaZnO₄ each method makes the lowest H⁺ stabler than the lowest H⁻ up to the conduction edge, in all eight cells, and in HSE06 no neutral atom was stable at any of 58 sites, as measured carriers and muons imply. A hydroxyl beside two trapped electrons, which was searched after that check, is stabler than the cell's lowest H⁺ at the edge in one of them in DD-PBE0 and HISS, and in none in r²SCAN or HSE06. With no bar set, H⁻'s filled level there (at the 50 or so sites where it stood out from the valence band) was on average 27% shallower in HSE06 than a measured state that grows with H but may be OH's, and 3 to 6% deeper in HISS and DD-PBE0. Five of hydrogen's harmonic wavenumbers in crystalline ZnO and In₂O₃ were 5.3% from measured ones in r²SCAN (root mean square, with the stretches' anharmonicity taken out), which just misses our bar of 5%. HSE06's gap of amorphous InGaZnO₄ is 21% under measured ones, and DD-PBE0's and HISS's are 8 to 9% over.", "cell": {"atoms": "In50 Mg10 O85", "side_Å": 12.32, "film's_density_g/cm³": 6.47}, "site": "cell 5, site 135, an O that was chosen at random, apart from its cell's others", "cell's_gap_eV": {"r²SCAN": 1.3, "HSE06": 2.19, "DD-PBE0": 2.91, "HISS": 3.08, "HSE06, relaxed": 2.23}, "calculated_static_permittivity_in_the_correction": 14.6, "charges": [{"charge": "+1", "starting_structures": "56, of which 14 went to another place or bonding", "hydrogen_is": "a hydroxyl", "hydrogen": [{"nearest_O_Å": 0.976, "next_O_Å": 2.24, "between_those_O_Å": 2.9, "nearest_O's_metals": "Mg at 1.99 Å (5 O), In at 2.22 Å (5 O), Mg at 2.24 Å (6 O)", "Bader_charge_e": 0.59}], "from_the_chosen_site_Å": 3.12, "film's_change": {"furthest_move": "O by 0.45 Å", "bonds_broken": "1 In–O"}, "atoms_within_3.5_Å_xyz": "H 0.00 0.00 0.00; O 0.86 0.22 0.41; O -0.90 -2.06 0.04; Mg 1.13 -2.00 0.57; Mg 1.03 2.14 -0.07; O -0.59 -0.06 -2.38; In 0.65 0.49 2.61; O -1.45 0.60 2.27; O -2.92 0.35 -0.21; O -0.90 2.81 -0.11; In -2.41 -1.19 1.22; O 0.72 -1.60 2.53; O 1.44 -2.43 -1.47; In -0.55 -2.18 -2.28", "H's_wavenumbers_cm⁻¹": [3581, 903, 730], "formation_energy_eV": {"r²SCAN": -1.3, "HSE06": -1.21, "DD-PBE0": -0.9, "HISS": -0.9, "HSE06, relaxed": -1.17}, "of_which_the_images'_correction_in_r²SCAN_eV": 0.11, "to_add_for_a_free_energy_eV": {"for its H, against 0.05 bar of H₂": {"100 °C": 0.44}}}, {"charge": "0", "searched_without": "any start from the hydroxyl beside trapped electrons, which with one electron may be a form too, and the lowest", "starting_structures": "2, of which 2 gave electrons to the conduction band", "no_form": "r²SCAN found none here, and the hybrids weren't tried."}, {"charge": "−1", "searched_as": "H⁻ on metal", "starting_structures": "45, of which 6 went to another place or bonding and 12 gave electrons to the conduction band", "hydrogen_is": "H on metal", "hydrogen": [{"nearest_O_Å": 2.426, "its_metals": "In at 1.95 Å (4 O), In at 2.02 Å (5 O)", "Bader_charge_e": -0.48}], "from_the_chosen_site_Å": 2.48, "film's_change": {"furthest_move": "In by 0.33 Å", "bonds_broken": "1 In–O"}, "atoms_within_3.5_Å_xyz": "H 0.00 0.00 0.00; In 0.80 -0.81 1.58; In 0.09 0.63 -1.92; O 0.65 2.27 -0.56; O -2.32 -0.98 0.17; O -0.59 0.49 2.47; In -0.38 2.25 1.27; O 0.10 -1.50 -2.14; O 0.94 -2.49 0.28; In -1.14 -2.43 -0.84; O 2.64 0.13 1.20; O 2.32 0.27 -1.74; In 2.16 -1.83 -1.36; O -2.05 0.83 -2.34; O -2.47 2.03 0.87; In -2.23 -0.97 2.34; In 3.06 1.61 -0.35", "H's_wavenumbers_cm⁻¹": [1270, 863, 789], "highest_filled_Kohn–Sham_level_with_over_8%_on_H,_where_near_or_over_the_valence_edge_eV": {"r²SCAN": -0.83, "HSE06": -1.56, "DD-PBE0": -2.27, "HISS": -2.33, "HSE06, relaxed": -1.61}, "formation_energy_eV": {"r²SCAN": 1.59, "HSE06": 1.47, "DD-PBE0": 1.15, "HISS": 1.08, "HSE06, relaxed": 1.45}, "of_which_the_images'_correction_in_r²SCAN_eV": 0.1, "to_add_for_a_free_energy_eV": {"for its H, against 0.05 bar of H₂": {"100 °C": 0.3, "250 °C": 0.42}}}, {"charge": "−1", "searched_as": "a hydroxyl beside two trapped electrons", "starting_structures": "91, of which 64 gave electrons to the conduction band, 5 trapped their charge elsewhere in the film and 2 went to another place or bonding", "hydrogen_is": "a hydroxyl", "hydrogen": [{"nearest_O_Å": 1.01, "next_O_Å": 1.48, "between_those_O_Å": 2.48, "nearest_O's_metals": "In at 2.15 Å (6 O), In at 2.16 Å (5 O), In at 2.26 Å (4 O)", "Bader_charge_e": 0.62}], "trapped_electrons": {"of_the_highest_filled_level": "In with 4 O has 17% (and gains 0.53 e), In with 4 O has 12% (and gains 0.42 e)", "closest_of_those_metals": "In–In at 2.87 Å, against 3.05 in the perfect film"}, "from_the_chosen_site_Å": 2.82, "film's_change": {"furthest_move": "O by 2.31 Å", "move_over_0.5_Å": "4 O", "bonds_broken": "4 In–O", "bonds_made": "2 In–O"}, "atoms_within_3.5_Å_xyz": "H 0.00 0.00 0.00; O 0.89 0.47 -0.04; O -1.18 -0.88 0.02; In 0.02 -2.34 -0.98; In -2.31 0.84 -0.71; In 1.85 -0.72 1.62; O -1.29 2.13 0.76; In 1.28 0.83 -2.12; In 0.82 2.39 0.96; In -0.91 -0.98 2.36; O -0.91 0.96 -2.47; O 1.26 -1.33 -2.23; O 2.07 -2.34 0.20; O 2.13 2.55 -0.73", "H's_wavenumbers_cm⁻¹": [2745, 1216, 1178], "trapped_electrons'_Kohn–Sham_level_eV": {"r²SCAN": 0.14, "HSE06": -0.25, "DD-PBE0": -0.9, "HISS": -0.65, "HSE06, relaxed": -0.42}, "formation_energy_eV": {"r²SCAN": 1.93, "HSE06": 1.79, "DD-PBE0": 1.5, "HISS": 1.66, "HSE06, relaxed": 1.75}, "of_which_the_images'_correction_in_r²SCAN_eV": 0.08, "to_add_for_a_free_energy_eV": {"for its H, against 0.05 bar of H₂": {"100 °C": 0.44}}, "relaxed_at_+1,_in_r²SCAN_at_the_lower_cutoff": {"over_the_form_given_at_+1_eV": 0.94, "film's_furthest_atom_from_its_first_place_Å": 0.71}}], "level_(+1/−1)_from_the_conduction_edge_eV": {"r²SCAN": 1.45, "HSE06": 1.34, "DD-PBE0": 1.02, "HISS": 0.99, "HSE06, relaxed": 1.31}, "that_level_with_each_form_at_−1_eV": {"searched as H⁻ on metal": {"r²SCAN": 1.45, "HSE06": 1.34, "DD-PBE0": 1.02, "HISS": 0.99, "HSE06, relaxed": 1.31}, "searched as a hydroxyl beside two trapped electrons": {"r²SCAN": 1.61, "HSE06": 1.5, "DD-PBE0": 1.2, "HISS": 1.28, "HSE06, relaxed": 1.46}}, "stable_charge_at_the_conduction_edge,_before_any_hop": {"r²SCAN": "+1", "HSE06": "+1", "DD-PBE0": "+1", "HISS": "+1", "HSE06, relaxed": "+1"}, "those_methods_agree_on_it": true, "notes": ["In the second form at −1, in r²SCAN and HSE06, the highest filled level lies over the conduction edge or within 0.3 eV of it, so in a larger cell the band may take its electrons."], "note_on_the_runs": "A run of rough relaxations has up to four, with the time of all and the steps of the longest.", "run_times": ["rough r²SCAN relaxations of a search, in our DFT code, 58 runs (145 to 146 atoms): 55 to 1,635 s each on 4 vCPUs (AMD EPYC, Intel Xeon).", "relaxations with a learned potential, and not DFT, 2 runs (146 atoms): 5 to 6 s each on one shared H100.", "r²SCAN relaxation and single point, in our DFT code, 4 runs (145 to 146 atoms): 128 to 529 s each on 8 vCPUs (AMD EPYC, Intel Xeon).", "single points in HSE06, DD-PBE0, HISS, with the search for lower states, in our DFT code, 2 runs (146 atoms): 534 to 588 s each on 16 vCPUs (AMD EPYC).", "HSE06 relaxation and single point, in our DFT code, 3 runs (146 atoms): 336 to 579 s each on 16 vCPUs (AMD EPYC, Intel Xeon).", "r²SCAN force constants by finite differences, in our DFT code, 3 runs (146 atoms): 296 to 572 s each on 8 vCPUs (Intel Xeon).", "the molecule H₂ in each method, in our DFT code (2 atoms): 42 s on one H200.", "single points in HSE06, DD-PBE0, HISS, with the search for lower states, in our DFT code, 2 runs (145 to 146 atoms): 39 to 58 s each on one H100.", "HSE06 relaxation and single point, in our DFT code (145 atoms): 20 s on one H100.", "single points in r²SCAN, HSE06, DD-PBE0, HISS, with the search for lower states, in our DFT code (145 atoms): 109 s on one H100.", "single points in HSE06, with the search for lower states, in our DFT code (145 atoms): 37 s on one H100."]}